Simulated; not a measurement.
{"formula": "Ba2ZnSn2", "space_group": "C2/m", "property": "Mössbauer parameters", "of": {"nucleus": "119Sn"}, "method": {"name": "r²SCAN", "program": "dft", "known_error": "In our tests its isomer shifts missed 27 measured ones by 0.12 mm/s on average, and its splittings were typically a quarter off, and too large for tin(II)."}, "notes": ["The parameters are for atoms at rest. Velocities are for the γ ray of 23.87 keV. The splitting has the sign of eQVzz, for the excited level's tabulated quadrupole moment Q of −132 mb (Stone, IAEA, INDC(NDS)-0833, 2021). A site's number counts its element's sites in the structure's order.", "The isomer shift is against CaSnO₃ or SnO₂, from the density at the nucleus by a straight line that is fitted to the measured shifts of 27 sites. How well it ranks similar crystals hasn't been tested.", "Spin–orbit coupling is left out, which can move the gradients at and beside Sn. In our tests it moved some heavy elements' by next to nothing, and Bi's in Bi₂Se₃ by over half.", "Where the asymmetry is near 1, the signs and Vzz's axis say little."], "structure": {"cell": {"a": 12.018, "b": 5.205, "c": 12.252, "beta": 119.75}, "sites": [["Ba", "4i", 0.0129, 0, 0.3334], ["Ba", "4i", 0.1863, 0, 0.1072], ["Zn", "4i", 0.2821, 0, 0.6448], ["Sn", "4i", 0.3553, 0, 0.4474], ["Sn", "4i", 0.4917, 0, 0.1194]], "relaxed_in": "r²SCAN", "starting_structure": "a guess, made by putting other elements into a known structure and scaling its cell"}, "values": {"sites": {"Sn1": {"isomer_shift_mm_per_s": 2.06, "quadrupole_splitting_mm_per_s": -1.18, "Vzz_1e21_V_per_m2": 13.3, "asymmetry": 0.64, "Vzz_axis": "towards a neighbouring Sn"}, "Sn2": {"isomer_shift_mm_per_s": 1.97, "quadrupole_splitting_mm_per_s": 1.81, "Vzz_1e21_V_per_m2": 19.0, "asymmetry": 1.0}}, "mean_isomer_shift_mm_per_s": 2.02}, "ground_state": {"method": "r²SCAN", "program": "dft", "energy_above_hull_meV_per_atom": 51, "magnetic_order": "none"}, "notes_on_the_results": {"notes": ["At Sn2 the asymmetry is so near 1 that the quadrupole splitting and Vzz have no sign.", "By Löwdin's projections, Sn1's valence shell holds 1.48 s and 3.18 p electrons, of which the p orbital along the axis of Vzz holds 0.87 electrons, and the two across it 1.15 each on average; Sn2's valence shell holds 1.41 s and 3.16 p electrons, of which the p orbital along the axis of Vzz holds 1.18 electrons, and the two across it 0.99 each on average. These counts move charge from anions to cations, so they compare only between sites with like neighbours, and to about 0.03 electron. In our tests such counts followed large changes of a gradient, but not always those of about 10%. In a few test crystals an s electron was worth about +3.6 mm/s of shift, and a p electron −0.4."]}, "run_times": {"this_property": ["r²SCAN single point with electric field gradients, 2 runs (10 atoms): 20 s (588 k-points) and 38 s (1,200 k-points) on 16 vCPUs (AMD EPYC).", "r²SCAN single point (10 atoms, 288 k-points): 16 s on 16 vCPUs (AMD EPYC).", "Together these used 20 vCPU-minutes."]}}